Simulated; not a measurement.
{"formula": "K2TiS3", "space_group": "C2/c", "property": "relaxed structure and formation energy", "method": {"name": "r²SCAN+rVV10", "program": "dft", "known_error": "On compounds with a large volume per atom in our tests, it missed measured formation enthalpies by 0.06 eV per atom and volumes by 1.7% on average. Its competing phases and elements may have used any of our builds. Put on one zero, their energies agreed within 0.13 meV per atom in nine of ten, but about one magnetic run in fifty ended in another state."}, "notes": ["A learned potential took the relaxation's first steps, and DFT finished it. No distortion of lower symmetry was looked for, except any that an order of spins or orbitals brings, so the crystal may be unstable against one.", "The hull is built from a list of measured and predicted phases of these elements, in the same method. Most of those were relaxed by a learned potential and then loosely by DFT, which in a few left the potential's cell as it was.", "In our tests the cohesive energies of 22 transition metals missed by 0.4 eV per atom on average, and a compound carries its elements' errors in proportion.", "A label such as S1 counts that element's sites, in the structure's order.", "The formation energy is relative to bcc K, ω-Ti (lower in r²SCAN+rVV10 than its usual form) and orthorhombic S₈.", "The gap in r²SCAN+rVV10 is typically 20 to 30% too narrow, by our tests."], "values": {"formation_energy_eV_per_atom": -1.602, "energy_above_hull_meV_per_atom": 0, "cohesive_energy_eV_per_atom": 4.27, "band_gap_eV": 1.43, "gap_is_direct": true, "least_direct_gap_eV": 1.43, "density_g_per_cm3": 2.37, "volume_Å3_per_atom": 25.94, "magnetic_order": "none", "dimensions_of_bonding": 3, "is_polar": false, "nearest_neighbours_Å": {"Ti–S": 2.21, "K–S": 3.14}, "neighbours": {"K": "7 S (6 at 3.14 to 3.49 and 1 at 3.96 Å), 2 K at 3.68 and 3.95 Å and 3 Ti (1 at 3.94, 1 at 4.01 and 1 at 4.05 Å) [1 more S at 4.24 Å]", "Ti": "5 S (1 at 2.21, 2 at 2.37 and 2 at 2.43 Å) [TiS₅ square pyramid]", "S1": "1 Ti at 2.21 Å and 6 K (2 at 3.20, 2 at 3.49 and 2 at 3.96 Å)", "S2": "2 Ti at 2.37 and 2.43 Å (95° apart) and 4 K at 3.14 to 3.24 Å"}, "shortest_distances_of_other_pairs_Å": {"Ti–Ti": 3.54}, "lowest_mixture_of_other_formulas": [{"formula": "K4TiS4", "space_group": "P-43n", "share_of_atoms": 0.62, "formation_energy_eV_per_atom": -1.569, "structure_is_by_analogy": true}, {"formula": "KTi2S4", "space_group": "Pmmn", "share_of_atoms": 0.304, "formation_energy_eV_per_atom": -1.655, "structure_is_by_analogy": true}, {"formula": "K4Ti3S14", "space_group": "C2/c", "share_of_atoms": 0.076, "formation_energy_eV_per_atom": -1.174, "structure_is_from": "the Materials Project"}], "energy_above_that_mixture_meV_per_atom": -37}, "structure": {"cell": {"a": 11.555, "b": 8.312, "c": 6.493, "beta": 93.18}, "sites": [["K", "8f", 0.1576, 0.1659, 0.2234], ["Ti", "4e", 0, 0.5849, 0.25], ["S", "4e", 0, 0.8505, 0.25], ["S", "8f", 0.1398, 0.4862, 0.4999]], "relaxed_in": "r²SCAN+rVV10", "before_relaxation": {"source": "a calculated one from the Materials Project", "space_group": "C2/c", "cell": {"a": 11.733, "b": 8.361, "c": 6.524, "beta": 91.89}, "sites": [["K", "8f", 0.159, 0.1654, 0.2353], ["Ti", "4e", 0, 0.5849, 0.25], ["S", "4e", 0, 0.8494, 0.25], ["S", "8f", 0.1378, 0.4924, 0.5002]]}}, "notes_on_the_results": {"notes": ["Through its 5 S, Ti shares edges with 2 Ti. That count leaves out K.", "Another structure of this formula, one built by analogy with a form of Cs₂TiS₃, in space group Cmcm, lies 1 meV per atom above the crystal, which counts as a tie, and has nearly the same volume.", "The relaxed crystal is itself among the listed phases, one from the Materials Project, and the Materials Project or the COD lists a sample in its space group.", "No moments survive from a start with parallel spins.", "The band gap is direct, at the zone-boundary point k = (1, 0, 0). Here k is in the reciprocal axes of the conventional cell."]}, "run_times": {"relaxation_and_ground_state": ["r²SCAN+rVV10 single point (12 atoms, 30 k-points, spin-polarised): 13 s on 4 vCPUs (AMD EPYC).", "r²SCAN+rVV10 single point (12 atoms, 144 k-points): 8 s on 16 vCPUs (AMD EPYC).", "r²SCAN+rVV10 relaxation (12 atoms, 30 k-points, 7 steps): 8 s on 16 vCPUs (AMD EPYC).", "r²SCAN+rVV10 single point with band energies (12 atoms, 30 k-points, bands at 75 k-points): 17 s on 16 vCPUs (Intel Xeon).", "r²SCAN+rVV10 single point with band energies (12 atoms, 30 k-points, bands at 5 k-points): 10 s on 4 vCPUs (AMD EPYC).", "Together these used 10 vCPU-minutes."]}}